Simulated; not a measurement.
{"fragment": "CH2C", "formula": "C2H2", "face": "hexagonal MoSi₂(10-11)", "about": "Part of a network of reactions for the thermal atomic layer deposition of MoSi2 on itself. The slab was cut from the crystal at rev-vdW-DF2's lattice (a = 4.612, c = 6.600 Å), and is 6.8 Å thick, with its lowest 45% of atoms held and Si outermost. In rev-vdW-DF2 it had the lowest surface energy, by only 0.7%, of 24 endings of 6 low-index faces that aren't polar, each in its smallest cell, at chemical potentials midway between those of the film's equilibria with its two neighbouring solids. In rev-vdW-DF2's tests of this slab with Cl, CO and an adatom, a finer k-mesh than the energies' moved an energy of adsorption by up to 0.02 eV (1.5%), a wider cell (where the site was the same) by 0.02 eV (1.3%), and more held layers by 0.03 eV (2.0%), where the percentages are of those energies' mean size. The solid MoSi2 of a cycle's reactions is the usual form, against which this one's static energy is +0.028 eV an atom in rev-vdW-DF2. The film is taken to be this form of the crystal, though it may grow in another, or be amorphous.", "method": "Plane-wave PAW DFT. rev-vdW-DF2 made the structures and vibrations, from starts that learned potentials proposed, and r²SCAN+rVV10, optB88-vdW and RPBE are single points on those structures. optB88-vdW is close kin to rev-vdW-DF2, so their agreement shows little, and RPBE has no dispersion, so it binds large fragments too weakly. A star marks what is adsorbed. Each fragment is alone in its cell on a clean face, where a film that grows is crowded and rough. Energies are electronic, with no zero-point energy unless they say so. The slab is Mo18Si42, with its lowest 27 atoms held, in a cell of 1.07 nm² by 22.5 Å, with a dipole correction. Its k-mesh is 2×2 shifted for structures and 3×3 for energies, which are extrapolated from a Gaussian smearing of 0.2 eV. Each energy had a search for lower electronic states. rev-vdW-DF2's also tested for a magnet, and the other methods have spin only where it found one. Free molecules and solids were relaxed in rev-vdW-DF2 too, in cells and meshes of their own, and each method has one cutoff for them and the slab. Atoms count as bonded within 1.22 times the sum of their covalent radii plus 0.1 Å, and hollows of different stacking aren't told apart. Wavenumbers are with the slab held still, so by the reduced mass the stretch of a bond to one of its atoms is too low, by up to about half where that atom is much the lighter.", "search": "The learned potential PET-MAD relaxed 40 starts, which were made by docking it at random sites. It then tried 16 changes to the lowest. Another learned potential relaxed 96 more starts. DFT relaxed 6 of the proposed structures.", "known_errors": ["Against 9 binding energies of H, O and small molecules on Ru, Rh and Ir, derived from measurements, the mean absolute error was 0.33 eV (29% of the mean size) in rev-vdW-DF2, 0.49 (43%) in r²SCAN+rVV10, 0.33 (29%) in optB88-vdW and 0.29 (25%) in RPBE. In rev-vdW-DF2, all of them were too strong. RPBE's error is mostly that of NH₃ and two alkanes, which it binds too weakly or not at all. In rev-vdW-DF2, 7 differences between them of over 0.2 eV (0.61 on average) were 25% off, and 100% had the right sign. So rev-vdW-DF2 missed our pass mark (0.2 eV and 25%, with differences under 50% off and 85% right in sign). Trends between faces are barely tested. No measured case had a halogen, a precursor or a large ligand, or was on Mo or a compound.", "A random 75 early fragments were searched again, about three times as hard and from another seed. In rev-vdW-DF2 that found a state over 0.1 eV lower (3% of a mean formation energy) in 6 of them, by at most 0.8 eV. The larger ones among them had had about 50 to 65 starts on PET-MAD, where later ones have 112."], "formation_energy_eV": {"reaction": "2 CH4(g) → CH2C* + 3 H2(g)", "rev-vdW-DF2": 1.91, "r²SCAN+rVV10": 2.15, "optB88-vdW": 1.9, "RPBE": 2.62, "range": "0.72 eV, 34% of their mean size (0.25 eV without RPBE)", "signs": "agree"}, "in_rev-vdW-DF2": {"bonded": "C to 1 Mo and 2 Si; C to 1 Mo", "bonds_to_the_slab_Å": {"C1–Si(s)": [1.91, 1.91], "C1–Mo(s)": [2.24], "C2–Mo(s)": [2.48]}, "own_bonds_Å": {"C1–C2": 1.41, "C2–H3": 1.09, "C2–H4": 1.09}, "bader_charge_e": -1.51, "bader_charges_e": {"C1": -1.45, "C2": -0.15, "H3": 0.04, "H4": 0.05}, "work_function_eV": {"clean": 5.07, "with_it": 4.8}, "d_band_centre_of_the_bonded_atoms_when_clean_eV": -0.1, "largest_move_of_a_slab_atom_Å": 0.27, "wavenumbers_cm-1": "218 237 379 498 576 730 900 1054 1239 1430 3001 3083", "poses_and_their_eV_above_it_on_the_structures_mesh": [["C to 1 Mo and 2 Si; C to 1 Mo", 0.0], ["C to 1 Mo and 3 Si; C to 1 Si", 0.27], ["C to 1 Mo and 2 Si; C to 1 Si", 0.28], ["C to 1 Mo and 2 Si; C to 1 Si", 0.56], ["C to 2 Si", 0.59], ["C to 1 Mo and 1 Si", 0.72]], "structure_Å": "C1 0.00 0.00 0.57; C2 -1.07 -0.62 1.25; H3 -0.97 -1.66 1.58; H4 -1.78 -0.02 1.82; Mo(s) -1.27 -0.44 -1.22; Si(s) 1.21 -1.01 -0.51; Si(s) 0.02 1.86 0.12"}, "run_times": ["a search for a fragment's poses with the learned potential PET-MAD (64 atoms): 102 s on 16 vCPUs (AMD EPYC).", "relaxations with a learned potential, and not DFT (64 atoms): 11 s on one shared H100.", "rev-vdW-DF2 relaxation of a slab, 7 runs (60 to 64 atoms): 35 to 164 s each on 16 vCPUs (AMD EPYC, Intel Xeon).", "rev-vdW-DF2 single point on a slab, with a search for lower electronic states, 3 runs (60 to 64 atoms): 17 to 202 s each on 16 vCPUs (AMD EPYC).", "r²SCAN+rVV10 single point on a slab, with a search for lower electronic states, 2 runs (60 to 64 atoms): 61 to 95 s each on 16 vCPUs (AMD EPYC).", "optB88-vdW single point on a slab, with a search for lower electronic states, 2 runs (60 to 64 atoms): 27 to 101 s each on 16 vCPUs (AMD EPYC, Intel Xeon).", "RPBE single point on a slab, with a search for lower electronic states, 2 runs (60 to 64 atoms): 16 to 34 s each on 16 vCPUs (AMD EPYC, Intel Xeon).", "rev-vdW-DF2 force constants of an adsorbate by finite differences in the DFT code (64 atoms): 648 s on 16 vCPUs (Intel Xeon)."]}